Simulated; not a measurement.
{"formula": "HgCl2", "space_group": "Pnma", "property": "an insulator's gap by GW with its levels iterated, and r²SCAN's screening held", "method": {"name": "evGW₀, starting from the crystal as relaxed in r²SCAN+rVV10", "program": "VASP 6.6.1; our DFT code", "as_run": ["evGW₀, by VASP on top of our DFT code's G₀W₀, on the structure that r²SCAN+rVV10 relaxed in our DFT code, without spin–orbit coupling or phonons. The levels in G are iterated, while the orbitals and the screening stay r²SCAN's."], "by_quantity": ["band gap, least direct gap: evGW₀"], "in_general": "The quasiparticle levels are put back into the Green's function until they reproduce themselves, while the orbitals and the screening stay r²SCAN's. That suits s and p semiconductors, and fails where r²SCAN's bands are poor. Spin–orbit coupling and phonons are left out. On nine simple solids it missed measured gaps, with phonons' effect removed, by 0.1 eV on average and 0.4 at worst. Our DFT code calculates the first step and VASP the further cycles. Our own scripts extrapolate the first step in plane waves and k-points, add the cycles' change, and interpolate onto denser bands."}, "notes": ["evGW₀, by VASP on top of our DFT code's G₀W₀, on the structure that r²SCAN+rVV10 relaxed in our DFT code, without spin–orbit coupling or phonons. The levels in G are iterated, while the orbitals and the screening stay r²SCAN's."], "values": {"band_gap_by_evGW₀_in_eV": 5.5, "least_direct_gap_by_evGW₀_in_eV": 5.5}, "structure": {"cell": {"a": 12.642, "b": 5.863, "c": 4.269}, "sites": [["Hg", "4c", 0.1249, 0.25, 0.0462], ["Cl", "4c", 0.2676, 0.25, 0.3831], ["Cl", "4c", 0.4833, 0.25, 0.7941]], "relaxed_in": "r²SCAN+rVV10", "starting_structure": "a measured one from the Crystallography Open Database"}, "notes_on_the_results": {"notes": ["Band gap by evGW₀: 5.50 eV, direct, at Γ.", "Between the two edge states r²SCAN gives a gap of 3.20 eV, one step of GW from it gives 5.17 and evGW₀ gives 5.50.", "One step keeps only the share Z of the correction, 0.77 at the top and 0.82 at the bottom, and iterating the levels restores part of the rest.", "Convergence: the first step is our DFT code's, extrapolated in its k-mesh and basis, with a remainder that is fitted to higher cutoffs in small cells. What the cycles add to it is VASP's, on 6 k-points with the screening cut off at 100 eV. The numerical error is about ±0.09 eV, its largest part from the first step's extrapolations."], "on_the_method": {"caveats": ["The numerical error is about ±0.09 eV, its largest part from the first step's extrapolations."], "uncertainty_of_the_calculation": {"band gap": "0.09 eV"}}}, "run_times": {"this_calculation": ["Our DFT code, G₀W₀@r²SCAN quasiparticle energies with their ground state, 3 runs (12 atoms): from 2.3 min (4 k-points, 787 bands, 100 eV screening cutoff) to 7.2 min (8 k-points, 787 bands, 100 eV screening cutoff) on 4 vCPUs, summing to 14 min.", "Our DFT code, G₀W₀@r²SCAN quasiparticle energies with their ground state, 2 runs (12 atoms): 2.6 min (18 k-points, 787 bands, 100 eV screening cutoff) and 3.2 min (4 k-points, 1,591 bands, 165 eV screening cutoff) on 16 vCPUs (AMD EPYC).", "Our DFT code, G₀W₀@r²SCAN quasiparticle energies with their ground state (12 atoms, 4 k-points, 3,081 bands, 260 eV screening cutoff): 10 min on 60 vCPUs (AMD EPYC).", "Our DFT code, r²SCAN+rVV10 single point with band energies, 2 runs (12 atoms, 32 k-points): 14 s (bands at 1 k-point) and 15 s (bands at 8 k-points) on 4 vCPUs (Intel Xeon)."]}}